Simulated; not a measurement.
{"formula": "Sc3Ir2Cu", "space_group": "Cmmm", "property": "relaxed structure and formation energy", "method": {"name": "r²SCAN", "program": "our DFT code", "known_error": "On alloys and other crystals with few anions or none in our tests, it missed measured formation enthalpies by 0.05 eV per atom and volumes by 1.5% on average. Its competing phases and elements may have used any of our builds. Put on one zero, their energies agreed within 0.13 meV per atom in nine of ten, but about one magnetic run in fifty ended in another state."}, "notes": ["A learned potential took the relaxation's first steps, and DFT finished it. No distortion of lower symmetry was looked for, except any that an order of spins or orbitals brings, so the crystal may be unstable against one.", "The values with spin–orbit coupling rest on a further run, with no atom moved. All the others leave it out. In our tests on six compounds, our DFT code and VASP differed by 0.01 eV per atom on average in the coupling's effect on the formation energy.", "The hull is built from a list of measured and predicted phases of these elements, in the same method. Most of those were relaxed by a learned potential and then loosely by DFT, which in a few left the potential's cell as it was.", "In our tests the cohesive energies of 22 transition metals missed by 0.4 eV per atom on average, and a compound carries its elements' errors in proportion.", "The states at the Fermi level are averaged over about 0.1 eV.", "A label such as Sc1 counts that element's sites, in the structure's order.", "The formation energy is relative to hcp Sc (ferromagnetic in r²SCAN, unlike the real metal; the moments lower that metal by about 40 meV per Sc atom), fcc Ir and fcc Cu.", "Our list of phases has no other structure of this formula, so none was compared."], "values": {"formation_energy_eV_per_atom": -0.854, "energy_above_hull_meV_per_atom": 14, "cohesive_energy_eV_per_atom": 5.89, "band_gap_eV": 0.0, "states_at_fermi_level_per_eV_per_atom": 0.51, "unenhanced_sommerfeld_coefficient_mJ_per_K2_per_mol_of_atoms": 1.2, "density_g_per_cm3": 9.66, "volume_Å3_per_atom": 16.7, "magnetic_order": "none", "formation_energy_with_spin_orbit_eV_per_atom": -0.843, "band_gap_with_spin_orbit_eV": 0.0, "states_at_fermi_level_with_spin_orbit_per_eV_per_atom": 0.54, "dimensions_of_bonding": 3, "is_polar": false, "nearest_neighbours_Å": {"Sc–Ir": 2.78, "Sc–Cu": 2.79}, "neighbours": {"Sc1": "4 Ir at 2.78 Å, 4 Cu at 2.79 Å and 6 Sc (2 at 3.16 and 4 at 3.27 Å)", "Sc2": "6 Ir (2 at 2.78 and 4 at 2.79 Å), 2 Cu at 2.81 Å and 6 Sc (2 at 3.16, 2 at 3.22 and 2 at 3.27 Å)", "Ir": "8 Sc (4 at 2.78 and 4 at 2.79 Å), 4 Ir (2 at 3.16 and 2 at 3.27 Å) and 2 Cu at 3.24 Å", "Cu": "8 Sc (4 at 2.79 and 4 at 2.81 Å), 2 Cu at 3.16 Å and 4 Ir at 3.24 Å"}, "lowest_mixture_of_other_formulas": [{"formula": "Sc6Ir5Cu", "space_group": "Immm", "share_of_atoms": 0.5, "formation_energy_eV_per_atom": -0.995, "structure_is_by_analogy": true}, {"formula": "Sc2IrCu", "space_group": "Fm-3m", "share_of_atoms": 0.5, "formation_energy_eV_per_atom": -0.741, "structure_is_from": "the Materials Project"}], "energy_above_that_mixture_meV_per_atom": 14}, "structure": {"cell": {"a": 4.593, "b": 13.802, "c": 3.162}, "sites": [["Sc", "2a", 0, 0, 0], ["Sc", "4i", 0, 0.3317, 0], ["Ir", "4j", 0, 0.1656, 0.5], ["Cu", "2c", 0.5, 0, 0.5]], "relaxed_in": "r²SCAN", "before_relaxation": {"source": "a calculated one from the Alexandria database", "space_group": "Cmmm", "cell": {"a": 4.645, "b": 13.94, "c": 3.156}, "sites": [["Sc", "2a", 0, 0, 0], ["Sc", "4i", 0, 0.3315, 0], ["Ir", "4j", 0, 0.1656, 0.5], ["Cu", "2c", 0.5, 0, 0.5]]}}, "notes_on_the_results": {"notes": ["The relaxed crystal is itself among the listed phases, one from Alexandria.", "No lower state came from starting with parallel spins."]}, "run_times": {"relaxation_and_ground_state": ["The learned potential PET-MAD, first guess at the structure, which DFT may not use (6 atoms): 9 s on 4 vCPUs (AMD EPYC).", "Our DFT code, r²SCAN single point, 5 runs (6 atoms): from 8 s (320 k-points, light settings) to 16 s (864 k-points) on 4 vCPUs (AMD EPYC), summing to 60 s.", "Our DFT code, r²SCAN relaxation (6 atoms, 360 k-points, 6 steps): 19 s on 4 vCPUs (AMD EPYC).", "Our DFT code, r²SCAN relaxation (6 atoms, 864 k-points, 4 steps): 12 s on 16 vCPUs (AMD EPYC).", "Our DFT code, r²SCAN single point with band energies (6 atoms, 432 k-points, bands at 359 k-points): 8 s on 16 vCPUs (AMD EPYC).", "Our DFT code, r²SCAN single point with density of states (6 atoms, 243 k-points, 1,944-point k-mesh for the density of states): 13 s on 4 vCPUs (AMD EPYC).", "Our DFT code, r²SCAN+SOC single point with density of states (6 atoms, 243 k-points, 1,944-point k-mesh for the density of states): 20 s on 16 vCPUs (AMD EPYC).", "Together these used 17 vCPU-minutes."]}}